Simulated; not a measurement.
{"film": "WSi2", "face": "tetragonal WSi₂(112)", "precursor": "WOF4", "co_reactants": ["SiH3N(CH3)2"], "about": "A calculated cycle of thermal atomic layer deposition (ALD), in growth on one face of the film itself, so it says nothing of nucleation on another material. Its values are calculated, and use a measurement only where they say so. The precursor and the process may never have been tried, and volatility wasn't calculated. * marks an adsorbed species, (g) a gas and (s) a solid. Formulas show which atoms are joined, and no multiple bonds.", "caveat": "In rev-vdW-DF2's tests of this slab with Cl, CO and an adatom, a finer k-mesh than the energies' moved an energy of adsorption by up to 0.005 eV (0.3%), a wider cell (where the site was the same) by 0.04 eV (2.4%), and more held layers by 0.09 eV (5.5%), where the percentages are of those energies' mean size. Its outer atoms shift off their symmetric places, in patterns that lie within 0.02 eV a cell of one another. The film is taken to be this form of the crystal, though it may grow in another, or be amorphous.", "series": ["Thermal ALD on tetragonal WSi₂(112) with SiH3N(CH3)2, in which the metal's precursor changes", "Thermal ALD on tetragonal WSi₂(112) from WOF4, in which the co-reactant changes", "Thermal ALD from WOF4 and SiH3N(CH3)2, in which the film or its face changes"], "conditions": "WOF4 at 10 Pa for 2 s, then SiH3N(CH3)2 at 100 Pa for 10 s, each followed by 5 s in vacuum.", "method": {"slab": "The slab was cut from the crystal at rev-vdW-DF2's lattice (a = 3.226, c = 7.858 Å), and is 8.4 Å thick, with its lowest 57% of atoms held and Si outermost. In rev-vdW-DF2 it had the lowest surface energy of 19 endings of 9 low-index faces that aren't polar, each in its smallest cell, at chemical potentials midway between those of the film's equilibria with its two neighbouring solids.", "dft": "Plane-wave PAW DFT in our DFT code. Each adsorbed fragment and each step was calculated alone on a slab about 11 to 14 Å wide. Learned potentials proposed poses and paths, and rev-vdW-DF2 gave the structures and the adsorbates' harmonic vibrations. r²SCAN+rVV10, optB88-vdW and RPBE are single points on those. optB88-vdW is close kin to rev-vdW-DF2, so their agreement shows little. RPBE has no dispersion, and can leave a molecule unbound on those structures, which acts as a false barrier to its landing, so its kinetics means little for bulky precursors.", "network": "The steps were listed by rule: the loss of each ligand, the scissions of small fragments, chosen transfers of H and of ligands, and the ways to volatile products. A step outside that list may be faster. A metal complex or silane that any of our cycles doses is taken only in the pose in which it lands, even where a step makes it on the face. Some have a form that is lower by 0.2 to about 2 eV, so such a step can be far too slow. A larger ligand breaks down only by the one or two routes that a rough search with the learned potential PET-MAD found easiest, and takes H in one order. That choice matters: for one Ru precursor, adding other cycles' carbon fragments cut the growth 7 to 600 times, and the precursor's own deposition thousands of times.", "rates": "Harmonic transition-state theory, on the adsorbates' own modes less a saddle's lowest, with those under 50 cm⁻¹ raised to that, and ideal gases with their full entropy. There's no tunnelling, and equivalent paths count once. Diffusion and a molecule's landing in its adsorbed state are assumed to have no barrier. An atom joins or leaves a solid, with no barrier, as a bare adatom. On a flat face a lone one usually lies well above the solid, so the last ligand may leave more easily at a real step or island. A metal atom can also do so with one of the face's O, as at a kink, and in a further run with one halogen. Either can give etching, which may or may not be real. Where DFT's layers of a compound film's own elements, or of Al or Zn, gather into islands, atoms also pass straight between those and the solids, which can speed etching as well as growth, though a step's values are a lone adatom's. Other atoms first have to leave theirs.", "simulation": "Our own mean-field rate equations, with 15 sites a nm² and nothing fitted to measurements, ran from the clean face for up to 100 cycles. Residues can go on building up for thousands, so even a growth that isn't marked as still changing may later fall, or stop. By-products never return, one with a metal, Si or B but no C or H leaves no faster than its vapour pressure in that functional allows (where it isn't also a reactant, and the calculated solids and 100 Pa of O2 can make it up; RPBE's is often many powers of ten above the others', and can give false etching), and the face keeps its structure. In a cycle, residues stay on top and block the face, and a solid that their chemical potentials favour is only noted. The precursor was also run by itself, on the steps that all its cycles on this face share, and once more with its metal's carbides, nitrides, oxides and phosphides free to grow and one atomic layer of the film within reach. Any carbon of its own can also become graphite, with no barrier, in a third such run, and in no other. In those three its own O, and its N except on a nitride, are crowded as its other fragments are. No other solid has a surface of its own, so the model can miss the growth of an oxide that ends a real window. The cycles ended sooner only where they repeated exactly, or were very slow to integrate. Any others are marked as still changing if their deposit varied by over 5% plus 0.005 atoms a nm² in the last 30, unless they swing. A swing's mean can depend on the time steps. The metal and each calculated compound of the film's two elements can grow, with no barrier to nucleation or to mixing, though a bare metal atom reaches a compound only through its pure solid, and one atomic layer of the earlier film can react in each cycle, or in the whole of a reactant's run by itself. Many windows rest on that depth. Si or B that nothing takes up stays adsorbed, so its dose limits itself by assumption. Bare foreign adatoms that are under 1e-20 a site name no solid, unless the face also holds islands of them, or bare carbon chains.", "crowding": "A fragment's binding weakens as in DFT's layers of it, or of one with the same two or more atoms other than H, and steeply beyond the densest, which a small cell can make too sharp for a large ligand. Any other, and NH3, is raised by the layer's spreading pressure times its van der Waals footprint, and if it's volatile by at most its binding. Any attraction in DFT's layers is left out, unless single atoms gather into islands. A gas with a calculated vapour pressure counts as volatile above 1e-4 Pa, a sharp switch that can itself start or stop the growth. Only this cycle's own layers lend their curves, so another cycle on this face may crowd the same fragment differently. A molecule that may lie on top of the layer takes almost no room, so one that evaporates slowly can pile up past a layer. A metal complex's saddle is raised as its reactants are, and any other by the mean of its two sides. There are no hydrogen bonds between unlike species, so NH3 and H2O are hindered too much. In 5678 of our rev-vdW-DF2 calculations of a fragment or a saddle in a layer of another, made after this rule was chosen, the mean rise was 0.52 eV, and 0.80 eV by this rule, whose mean error was 0.50 eV (77% of the rises' mean size). 40% of those layers were of O, CO, Cl or F, and 75% on pure metals. A full layer can jam, since a step's products need their whole size in it, which can give a false lack of growth. Growth can be very sensitive to those sizes: making one residue 7% smaller cut one cycle's a hundredfold, and giving fragments that differ only in H their own sizes, in place of one, moved some onsets by over 200 K, in several functionals alike. The model also assumes that H crowds only H, that bare metal atoms crowd only each other, that a co-reactant's own O, N, halogen, Si, B, Al or Zn species crowd only each other (but for O beside a halide or oxide precursor), and that all the rest crowd each other. In DFT's layers those groups do crowd each other. The assumption stands in for a real layer's defects and for reactions on top of it, so the groups' amounts can add up to more than a real face holds. One further run has a single group. Where a layer was calculated in two cells, and its lone fragment binds more strongly in the wider one than in the narrower, that gain is left out, as is any smaller repulsion."}, "checks_against_measurements": ["This model missed our pass mark against published processes (70% of each outcome right, and temperatures within 50 K, better than guessing their median and 75% in order). So did an earlier version, whose cases guided its changes. It ran at its own doses, on flat faces, and is fitted to no case, but wasn't built blind to any. Growth counted, self-limited or not, at any temperature that the paper tried, unless one foreign solid stayed favoured. The figures are rev-vdW-DF2's. Its new cases are too few for a pass. Of 6 processes that grew the metal, it grew it in 3, but all of those are just old cases with one more dose. In 6 that grew an oxide or a nitride, it grew no metal, but nothing else either. For 7 precursors, its temperatures of decomposition were a mean 219 K from the published ones (42% of the absolute temperature; +162 K with its sign), or 120 K (23%; +40 K) if their carbon can become graphite, against 85 K for guessing their median. Many of the published ones are only upper bounds, and one is disputed. On the old cases, which are no test of the changes, it grew the metal in 19 of the 24 that did (RPBE in 4, and rev-vdW-DF2 in 2 if every adsorbate crowds every other), and wrongly in 3 of the 11 that didn't. It was off by 78 K (16%; +58 K) in 18 lowest reported temperatures of growth, against 47 K for guessing, and by 267 K (50%; +255 K) in 8 of decomposition, or 126 K (24%; +37 K) with graphite, against 86 K. Temperatures outside 50 to 650 °C count as those ends, and without graphite 9 of the 15 precursors didn't decompose below 650 °C. Most of the processes that grew the metal burn the ligands of Ru, Rh or Ir, and none confirms the model's growth from a chloride, or of a silicide or an aluminide.", "Against the tabulated enthalpies of 26 whole reactions of 12 precursors (halides, carbonyls and RuO₄), for each molecule of precursor, the mean absolute error was 1.57 eV (47% of the mean size) in rev-vdW-DF2, 1.59 (47%) in r²SCAN+rVV10, 1.94 (57%) in optB88-vdW and 1.76 (52%) in RPBE. Every one was too far uphill in every method, so the methods' spread doesn't show this error. VASP repeated three of them in all but RPBE, and was a further 0.05 to 0.36 eV uphill (2% to 13% of the error). In rev-vdW-DF2, 93 differences between them of over 0.3 eV (5.1 on average) were 15% off, and 95% had the right sign. So rev-vdW-DF2 missed our pass mark (0.5 eV and 15%). For 3 that burn two precursors' ligands, the mean absolute error was 5.53 eV (8.9% of the mean size) in rev-vdW-DF2, 4.46 (7.1%) in r²SCAN+rVV10, 5.67 (9.1%) in optB88-vdW and 4.88 (7.8%) in RPBE. So rev-vdW-DF2 missed our pass mark (the same).", "Against 15 barriers of small molecules on Ru, Rh, Ir and NiAl, derived from measurements (three are those of functionals that match molecular beams, one of them RPBE), the mean absolute error was 0.41 eV (46% of the mean size) in rev-vdW-DF2, 0.50 (55%) in r²SCAN+rVV10, 0.35 (39%) in optB88-vdW and 0.16 (18%) in RPBE. On average rev-vdW-DF2 put the 7 from the gas 0.56 eV (77%) too low, the 5 splittings on the surface 0.29 eV (31%) too low and the 3 recombinations 0.28 eV (22%) too high. In rev-vdW-DF2, 29 differences between them of over 0.2 eV (0.87 on average) were 58% off, and 86% had the right sign. So rev-vdW-DF2 missed our pass mark (0.2 eV and 25%, with differences under 50% off and 85% right in sign). RPBE met it. Trends between faces are barely tested. No measured case had a halogen, a precursor or a large ligand, or was on Mo or a silicide.", "Against 9 binding energies of H, O and small molecules on Ru, Rh and Ir, derived from measurements, the mean absolute error was 0.33 eV (29% of the mean size) in rev-vdW-DF2, 0.49 (43%) in r²SCAN+rVV10, 0.33 (29%) in optB88-vdW and 0.29 (25%) in RPBE. In rev-vdW-DF2, all of them were too strong. RPBE's error is mostly that of NH₃ and two alkanes, which it binds too weakly or not at all. In rev-vdW-DF2, 7 differences between them of over 0.2 eV (0.61 on average) were 25% off, and 100% had the right sign. So rev-vdW-DF2 missed our pass mark (0.2 eV and 25%, with differences under 50% off and 85% right in sign). Trends between faces are barely tested. No measured case had a halogen, a precursor or a large ligand, or was on Mo or a compound."], "this_network": {"fragments": 102, "steps": {"with a saddle": 163, "with no saddle on their lowest proposed path": 7, "with an estimated top": 3, "dropped, since a fragment of theirs falls apart by itself": 2}, "layers": 22}, "how_steps_are_given": "Each functional's list is the reaction energy and the barrier (electronic, in eV), and log10 of the rate constant per second at 200, 300 and 400 °C. All are for the bare face, and count from reactants that lie apart, so crowding changes them. A rate is the constant times each reactant's coverage, and a landing's is for one site at its dose's pressure. The bonds and the prefactor are rev-vdW-DF2's, and the prefactor goes with the electronic barrier at 300 °C. The lists of fastest steps rank only scissions, chosen transfers and desorption, and not additions or most other reverse steps, which may be faster.", "cycle": {"simulation": "rev-vdW-DF2's at 575 °C", "outcome": "self-limited growth, with solid SiO2 favoured", "its mean cycle's balance for each W atom, to two figures, without traces but with side reactions, which an endless supply of gas can make huge": "2.1 WOF4(g) + 5.6 SiH3N(CH3)2(g) → WSi2(s) + 1.1 WOF3(g) + 5.5 CH3NCH2(g) + 2.6 SiF2(g) + SiO(g) + 11 H2(g)", "route": "One closed route along that cycle's net flows, for one unit of WSi2. Others run beside it, so its net reaction needn't be the balance.", "net": {"reaction": "WOF4(g) + 5 SiH3N(CH3)2(g) → WSi2(s) + 5 CH3NCH2(g) + 2 SiF2(g) + SiO(g) + 10 H2(g)", "electronic energy, and free energy at 200, 300 and 400 °C with each gas at 1 bar, in eV": {"rev-vdW-DF2": [7.27, -1.35, -2.87, -4.41], "r²SCAN+rVV10": [8.95, 0.33, -1.19, -2.73], "optB88-vdW": [7.78, -0.84, -2.37, -3.9], "RPBE": [6.68, -1.94, -3.47, -5.0]}, "agreement": "The functionals agree on the sign at 300 °C, where they differ by up to 2.28 eV, or 92% of its mean size.", "by_other_methods": {"about": "Enthalpy at 298 K, partly from measurement. The gases and the solid's free atoms are in each method, in Gaussians, with rev-vdW-DF2's vibrations. The atoms condense by their elements' measured enthalpies of sublimation (CRC Handbook, 2000), and a compound forms from its elements in rev-vdW-DF2. It has no spin–orbit coupling, whose lowering of a heavy atom would put deposition further downhill. No rate or simulation uses it. Against the tabulated enthalpies of 12 reductions of gaseous halides and oxides by H₂, the mean absolute error was 0.46 eV (20% of the mean size) in ωB97M-V, 0.55 (23%) in ωB97M(2) and 0.35 (15%) in CCSD(T). So ωB97M-V missed our pass mark (0.5 eV and 15%). On the 26 reactions by which the slabs' methods were checked, the mean absolute error was 0.72 eV (21% of the mean size) in ωB97M-V, 0.85 (25%) in ωB97M(2) and 0.32 (9.4%) in CCSD(T). On the 3 that burn ligands, the mean absolute error was 1.68 eV (2.7% of the mean size) in ωB97M-V, 1.68 (2.7%) in ωB97M(2) and 0.32 (2.1%) in CCSD(T) (on the 1 that gave a value). No scored case had Rh or Ir.", "enthalpy_at_25_°C_eV": {"CCSD(T)": 5.86, "ωB97M-V": 5.95, "ωB97M(2)": 6.63}}}, "doses": [{"dose": "WOF4", "sum": "WOF4(g) + 4 Si* → WSi2(s) + 2 SiF2(g) + O*", "steps": [{"step": "WOF4(g) → WOF4*", "rev-vdW-DF2": [-0.56, 0.0, 3.7, 3.6, 3.6], "r²SCAN+rVV10": [-0.63, 0.0, 3.7, 3.6, 3.6], "optB88-vdW": [-0.69, 0.0, 3.7, 3.6, 3.6], "RPBE": [-0.02, 0.0, 0.0, 0.2, 0.4]}, {"step": "WOF4* → WOF3* + F*", "rev-vdW-DF2": [-2.41, 0.03, 12.1, 12.1, 12.1], "r²SCAN+rVV10": [-2.79, 0.0, 13.0, 13.1, 13.1], "optB88-vdW": [-2.33, 0.07, 11.7, 11.7, 11.8], "RPBE": [-1.87, 0.45, 7.6, 8.4, 9.0], "bonds_at_the_saddle": "W–F 2.22 Å", "log10_prefactor": 12.3}, {"step": "WOF3* → WOF2* + F*", "note": "Its lowest proposed path had no saddle. Any further barrier is the height of a pose on that path over the lowest one.", "rev-vdW-DF2": [-0.48, 0.0, 13.0, 13.1, 13.1], "r²SCAN+rVV10": [-0.62, 0.0, 13.0, 13.1, 13.1], "optB88-vdW": [-0.42, 0.0, 13.0, 13.1, 13.1], "RPBE": [-0.44, 0.0, 13.0, 13.1, 13.1], "log10_prefactor": 13.1}, {"step": "WOF2* → WOF* + F*", "note": "Its lowest proposed path had no saddle. Any further barrier is the height of a pose on that path over the lowest one.", "rev-vdW-DF2": [-1.59, 0.0, 13.0, 13.1, 13.1], "r²SCAN+rVV10": [-1.69, 0.0, 13.0, 13.1, 13.1], "optB88-vdW": [-1.56, 0.0, 13.0, 13.1, 13.1], "RPBE": [-1.82, 0.0, 13.0, 13.1, 13.1], "log10_prefactor": 13.1}, {"step": "WOF* → WO* + F*", "rev-vdW-DF2": [-0.36, 0.89, 3.3, 4.9, 6.1], "r²SCAN+rVV10": [-0.3, 0.94, 2.8, 4.5, 5.7], "optB88-vdW": [-0.35, 0.9, 3.2, 4.8, 6.0], "RPBE": [-0.55, 0.95, 2.7, 4.4, 5.7], "bonds_at_the_saddle": "W–F 2.12 Å", "log10_prefactor": 12.8}, {"step": "WO* → W(s) + O*, as at a kink, with no saddle by assumption", "reaction_energy_eV": {"rev-vdW-DF2": -0.54, "r²SCAN+rVV10": -0.7, "optB88-vdW": -0.56, "RPBE": -0.1}}, {"step": "Si* + F* → SiF*", "times": "2", "rev-vdW-DF2": [0.64, 1.33, -1.2, 1.3, 3.0], "r²SCAN+rVV10": [0.6, 1.56, -3.6, -0.7, 1.3], "optB88-vdW": [0.65, 1.32, -1.2, 1.3, 3.0], "RPBE": [0.67, 1.4, -2.0, 0.6, 2.4], "bonds_at_the_saddle": "F–Si 1.79 Å", "log10_prefactor": 12.9}, {"step": "SiF* + F* → SiF2*", "times": "2", "rev-vdW-DF2": [0.1, 0.81, 3.7, 5.2, 6.3], "r²SCAN+rVV10": [0.14, 0.86, 3.1, 4.7, 5.8], "optB88-vdW": [0.0, 0.8, 3.8, 5.3, 6.3], "RPBE": [0.16, 0.96, 2.0, 3.8, 5.1], "bonds_at_the_saddle": "Si–F 1.72 Å", "log10_prefactor": 12.3}, {"step": "SiF2* → SiF2(g)", "times": "2", "rev-vdW-DF2": [1.85, 1.85, -1.7, 1.5, 3.8], "r²SCAN+rVV10": [2.33, 2.33, -6.8, -2.7, 0.2], "optB88-vdW": [1.83, 1.83, -1.4, 1.8, 4.0], "RPBE": [1.39, 1.39, 3.2, 5.6, 7.2], "log10_prefactor": 17.8}, {"step": "1/2 W(s) + Si* → 1/2 WSi2(s)", "times": "2", "reaction_energy_eV": {"rev-vdW-DF2": -0.52, "r²SCAN+rVV10": -0.62, "optB88-vdW": -0.48, "RPBE": -0.51}}]}, {"dose": "SiH3N(CH3)2", "sum": "5 SiH3N(CH3)2(g) + O* → 5 CH3NCH2(g) + SiO(g) + 10 H2(g) + 4 Si*", "steps": [{"step": "SiH3N(CH3)2(g) → SiH3N(CH3)2*", "times": "5", "rev-vdW-DF2": [-1.31, 0.0, 5.0, 4.9, 4.9], "r²SCAN+rVV10": [-1.43, 0.0, 5.0, 4.9, 4.9], "optB88-vdW": [-1.33, 0.0, 5.0, 4.9, 4.9], "RPBE": [-0.24, 0.0, 1.5, 1.3, 1.2]}, {"step": "SiH3N(CH3)2* → SiH2N(CH3)2* + H*", "times": "5", "rev-vdW-DF2": [-1.08, 0.35, 8.9, 9.4, 9.7], "r²SCAN+rVV10": [-1.2, 0.39, 8.4, 9.0, 9.4], "optB88-vdW": [-1.0, 0.41, 8.2, 8.8, 9.2], "RPBE": [-1.12, 0.39, 8.5, 9.1, 9.5], "bonds_at_the_saddle": "Si–H 1.71 Å", "log10_prefactor": 12.4}, {"step": "SiH2N(CH3)2* → SiHN(CH3)2* + H*", "times": "5", "rev-vdW-DF2": [-0.09, 0.53, 8.1, 9.0, 9.6], "r²SCAN+rVV10": [-0.24, 0.51, 8.4, 9.2, 9.8], "optB88-vdW": [0.0, 0.59, 7.5, 8.5, 9.2], "RPBE": [-0.12, 0.53, 8.1, 9.0, 9.7], "bonds_at_the_saddle": "Si–H 2.06 Å", "log10_prefactor": 13.7}, {"step": "SiHN(CH3)2* → N(CH3)2* + SiH*", "times": "5", "rev-vdW-DF2": [-0.02, 0.07, 12.4, 12.6, 12.6], "r²SCAN+rVV10": [-0.01, 0.11, 12.1, 12.2, 12.4], "optB88-vdW": [-0.14, 0.06, 12.5, 12.6, 12.7], "RPBE": [-0.23, 0.0, 13.0, 13.1, 13.1], "bonds_at_the_saddle": "N–Si 2.49 Å", "log10_prefactor": 13.2}, {"step": "N(CH3)2* → CH3NCH2* + H*", "times": "5", "rev-vdW-DF2": [0.25, 1.16, 1.3, 3.2, 4.6], "r²SCAN+rVV10": [0.22, 1.2, 0.9, 2.9, 4.3], "optB88-vdW": [0.2, 1.19, 1.0, 3.0, 4.3], "RPBE": [0.4, 1.34, -0.6, 1.6, 3.2], "bonds_at_the_saddle": "C–H 1.75 Å", "log10_prefactor": 13.4}, {"step": "CH3NCH2* → CH3NCH2(g)", "times": "5", "rev-vdW-DF2": [1.72, 1.72, 0.4, 3.4, 5.5], "r²SCAN+rVV10": [1.87, 1.87, -1.3, 2.0, 4.3], "optB88-vdW": [1.79, 1.79, -0.3, 2.8, 5.0], "RPBE": [0.93, 0.93, 8.8, 10.3, 11.4], "log10_prefactor": 18.5}, {"step": "SiH* → Si* + H*", "times": "5", "rev-vdW-DF2": [-0.42, 0.31, 10.1, 10.7, 11.0], "r²SCAN+rVV10": [-0.38, 0.47, 8.4, 9.3, 9.8], "optB88-vdW": [-0.35, 0.35, 9.7, 10.3, 10.7], "RPBE": [-0.48, 0.28, 10.4, 10.9, 11.2], "bonds_at_the_saddle": "Si–H 2.09 Å", "log10_prefactor": 13.4}, {"step": "Si* + O* → SiO*", "rev-vdW-DF2": [-0.03, 0.36, 9.0, 9.6, 10.1], "r²SCAN+rVV10": [0.07, 0.41, 8.4, 9.2, 9.7], "optB88-vdW": [-0.04, 0.38, 8.8, 9.5, 10.0], "RPBE": [-0.12, 0.35, 9.1, 9.7, 10.2], "bonds_at_the_saddle": "O–Si 2.49 Å", "log10_prefactor": 12.8}, {"step": "SiO* → SiO(g)", "rev-vdW-DF2": [2.45, 2.45, -9.0, -4.6, -1.5], "r²SCAN+rVV10": [2.81, 2.81, -12.9, -7.8, -4.3], "optB88-vdW": [2.32, 2.32, -7.6, -3.5, -0.6], "RPBE": [1.97, 1.97, -3.9, -0.4, 2.0], "log10_prefactor": 16.9}, {"step": "2 H* → H2*", "times": "10", "rev-vdW-DF2": [1.08, 1.73, -4.5, -1.4, 0.8], "r²SCAN+rVV10": [1.31, 1.92, -6.5, -3.0, -0.6], "optB88-vdW": [1.08, 1.8, -5.2, -2.0, 0.3], "RPBE": [1.06, 1.8, -5.1, -1.9, 0.3], "bonds_at_the_saddle": "H–H 0.95 Å", "log10_prefactor": 13.8}, {"step": "H2* → H2(g)", "times": "10", "rev-vdW-DF2": [0.06, 0.06, 11.3, 11.2, 11.2], "r²SCAN+rVV10": [0.06, 0.06, 11.4, 11.3, 11.2], "optB88-vdW": [0.08, 0.08, 11.1, 11.1, 11.1], "RPBE": [-0.02, 0.0, 12.2, 12.0, 11.8], "log10_prefactor": 11.8}]}]}, "competing_reactions": {"fastest_steps_of_each_reactant_and_ligand": {"WOF4*": [{"step": "WOF4* → WOF3* + F*", "values": "as above"}, {"step": "WOF4* → WOF4(g)", "rev-vdW-DF2": [0.56, 0.56, 10.9, 11.7, 12.3], "r²SCAN+rVV10": [0.63, 0.63, 10.1, 11.1, 11.7], "optB88-vdW": [0.69, 0.69, 9.4, 10.5, 11.3], "RPBE": [0.02, 0.02, 13.0, 13.1, 13.1], "log10_prefactor": 16.6}, {"step": "WOF4* + Si* → WOF3* + SiF*", "rev-vdW-DF2": [-1.77, 0.39, 8.5, 9.2, 9.7], "r²SCAN+rVV10": [-2.19, 0.46, 7.7, 8.5, 9.1], "optB88-vdW": [-1.68, 0.36, 8.8, 9.5, 9.9], "RPBE": [-1.2, 0.57, 6.6, 7.6, 8.4], "bonds_at_the_saddle": "W–F 2.06 Å, F–Si 2.01 Å", "log10_prefactor": 12.6}], "SiH3N(CH3)2*": [{"step": "SiH3N(CH3)2* → SiH2N(CH3)2* + H*", "values": "as above"}, {"step": "SiH3N(CH3)2* → N(CH3)2* + SiH3*", "rev-vdW-DF2": [-0.57, 0.61, 6.3, 7.4, 8.2], "r²SCAN+rVV10": [-0.62, 0.7, 5.3, 6.6, 7.4], "optB88-vdW": [-0.61, 0.64, 5.9, 7.1, 7.9], "RPBE": [-0.98, 0.63, 6.1, 7.2, 8.0], "bonds_at_the_saddle": "N–Si 2.19 Å", "log10_prefactor": 12.7}, {"step": "SiH3N(CH3)2* → SiH3N(CH3)2(g)", "rev-vdW-DF2": [1.31, 1.31, 5.0, 7.2, 8.7], "r²SCAN+rVV10": [1.43, 1.43, 3.8, 6.2, 7.9], "optB88-vdW": [1.33, 1.33, 4.8, 7.0, 8.6], "RPBE": [0.24, 0.24, 13.0, 13.1, 13.1], "log10_prefactor": 18.8}]}, "the_precursor_alone": {"about": "One dose and purge of the precursor on the clean face at 400 °C, in rev-vdW-DF2's simulation.", "gases_given_off_less_taken_up_per_nm2": {"SiF2(g)": 8.9, "WOF4(g)": -7.3, "SiF4(g)": 1.1, "WO2F2(g)": 0.018}, "left_on_each_nm2": {"O*": 7.3, "F*": 7.0}, "one_of_its_routes": "WOF4(g) → W(s) + 4 F* + O*", "steps": [{"step": "WOF4(g) → WOF4*", "values": "as above"}, {"step": "WOF4* → WOF3* + F*", "values": "as above"}, {"step": "WOF3* → WOF2* + F*", "values": "as above"}, {"step": "WOF2* → WOF* + F*", "values": "as above"}, {"step": "WOF* → WO* + F*", "values": "as above"}, {"step": "WO* → W(s) + O*, as at a kink, with no saddle by assumption", "values": "as above"}]}, "by_thermodynamics": {"about": "Each reactant's most favourable overall reaction by itself or with the film, whatever its rate, among the calculated solids and this network's gases, by rev-vdW-DF2's free energy at 300 °C.", "WOF4": {"reaction": "3/4 WSi2(s) + WOF4(g) → 1/2 SiO2(s) + 7/4 W(s) + SiF4(g)", "electronic energy, and free energy at 200, 300 and 400 °C with each gas at 1 bar, in eV": {"rev-vdW-DF2": [-4.08, -3.86, -3.82, -3.79], "r²SCAN+rVV10": [-4.62, -4.4, -4.36, -4.33], "optB88-vdW": [-4.31, -4.08, -4.05, -4.01], "RPBE": [-3.41, -3.19, -3.15, -3.12]}, "agreement": "The functionals agree on the sign at 300 °C, where they differ by up to 1.21 eV, or 31% of its mean size."}, "SiH3N(CH3)2": {"reaction": "7/12 WSi2(s) + SiH3N(CH3)2(g) → 1/4 Si3N4(s) + 17/12 SiC(s) + 7/12 WC(s) + 9/2 H2(g)", "electronic energy, and free energy at 200, 300 and 400 °C with each gas at 1 bar, in eV": {"rev-vdW-DF2": [-1.58, -3.85, -4.18, -4.51], "r²SCAN+rVV10": [-1.62, -3.89, -4.21, -4.55], "optB88-vdW": [-1.8, -4.07, -4.4, -4.74], "RPBE": [-0.4, -2.67, -3.0, -3.33]}, "agreement": "The functionals agree on the sign at 300 °C, where they differ by up to 1.40 eV, or 35% of its mean size."}}, "decomposition_in_the_gas": {"method": "Single points in Gaussian bases in our DFT code, on PBE0-D3(BJ) structures, for the single steps that a search with the learned potential OrbMol-v2 found likeliest. Saddles have transition-state theory's rates, and bonds that break without one a ceiling, from rejoining at every collision. The rates are for 10 Pa of the vapour in 100 Pa of N2, and are forward ones alone, so less is lost where the products rejoin. Surfaces, chains and routes of several steps aren't counted, and can be far faster. Against 5 measured rates of silanes' and aluminium alkyls' eliminations at high pressure, the rates were off by a mean factor of 18.1 in ωB97M-V, 19.8 in PBE0-D3(BJ) and 86.0 in r²SCAN-D4. As free-energy barriers, in ωB97M-V, 8 differences between them of over 0.2 eV (0.68 on average) were 29% off, and 100% had the right sign. So ωB97M-V missed our pass mark (tenfold, with differences under 50% off and 85% right in sign). No transition metal's rate was checked, nor the slowing at low pressure. These rates aren't in the simulation.", "WOF4": {"fastest_at_400_°C": "WOF4 → WOF3 + F", "log10 of a ceiling on the calculated channels' forward rate per second at 200, 300 and 400 °C": {"ωB97M-V": [-39.7, -29.6, -22.5], "PBE0-D3(BJ)": [-39.5, -29.4, -22.4], "r²SCAN-D4": [-42.5, -31.9, -24.5], "ωB97M(2)": [-40.7, -30.4, -23.2], "CCSD(T)": [-40.8, -30.5, -23.3]}}, "SiH3N(CH3)2": {"fastest_at_400_°C": "SiH3N(CH3)2 → SiHN(CH3)2 + H2", "log10 of the calculated channels' forward rate per second at 200, 300 and 400 °C": {"ωB97M-V": [-14.8, -9.8, -6.3], "PBE0-D3(BJ)": [-13.4, -8.7, -5.3], "r²SCAN-D4": [-12.9, -8.3, -4.9], "ωB97M(2)": [-15.8, -10.6, -7.0], "CCSD(T)": [-15.0, -10.0, -6.5]}}}}, "simulated_growth": {"about": "Simulated every 25 °C. Growth is the metal's atoms a nm² in the last cycle, and counts from 0.15. It's unlimited, as in chemical vapour deposition, if it's over 30 or if a dose of the precursor by itself still deposits over a quarter as much after 200 to 1,900 s of it, on the shared steps, which lack any traps or routes that this cycle's add. That deposit may then still be changing, by tenfold or more. What one reactant deposits otherwise is named at about that share, and etching is a net loss of the metal. Such rates assume an endless supply of gas. Self-limited growth needn't be saturated, since the cycle may clear the residues that stop a reactant by itself. A window is where growth is self-limited, the metal's share of the deposit is within 9 at.% of the film's, the precursor doesn't go on depositing with its residues, and no foreign solid is named. One is named only if it's favoured at the end of every dose (in unlimited growth, of the precursor's), among the elements and the incomplete set of compounds, nearly all binary, that were calculated. The face also has to hold over one atom a nm² of each of its foreign elements, even if only in whole ligands, so a solid may be favoured within a window too. Of several, the one that gains most for each of its atoms is named, though another may be more stable. Where the cycles swing, and no solid passes that test in all of them, one that passes it in over half of them is named. All four functionals put every checked deposition from a halide, a carbonyl or RuO4 too far uphill, by about half of its enthalpy's mean size, so a lack of growth, or etching, may be false even where they agree.", "doubt": "SiO leaves as fast as its vapour pressure in the model allows at 550 to 600 °C in rev-vdW-DF2; 550 to 650 °C in optB88-vdW. That rate is an upper bound, and the pressure can be several powers of ten off, so any etching, onset or end of growth there is unsure. Near or below the simulated amounts of F*, O* and Si*, DFT's layers rebuild the face or react, so their saturation is unsure, and a real face may go on reacting.", "rev-vdW-DF2": {"outcomes": {"50 to 550 °C": "no growth of WSi2, with solid SiO2 favoured", "575 °C": "self-limited growth, with solid SiO2 favoured", "600 to 650 °C": "self-limited growth; a dose converts or removes nearly all of the main solid within reach, so the amounts may depend on that assumed depth"}, "°C": [100, 150, 200, 250, 300, 350, 400], "W in a cycle": [0.031, 0, 0.0052, 0, 0, 0, 0], "Si in a cycle": [-0.011, 0.034, 0.011, 0, 0, 0, 0], "W from the precursor alone": [0, 0, 0.027, 0.0083, 0, 0, 0], "still_changing_in_the_last_cycle": "100 to 125, 175 and 250 °C", "earlier_cycles_that_did_grow_where_the_last_doesn't,_if_ten_or_more": {"125 °C": 18, "150 °C": 20, "175 °C": 11, "275 °C": 20}, "where_the_layer_swings_from_cycle_to_cycle_so_that_the_last_ones'_mean_is_given": "575 °C", "at_400_°C_where_the_cycles_give_no_growth": {"left_on_each_nm2": {"O*": 16, "Si*": 7.0, "SiO*": 3.0}, "most_limiting_step": "The face is still slowly filling with O, of which the doses remove less than they bring."}}, "r²SCAN+rVV10": {"outcomes": {"50 to 650 °C": "no growth of WSi2, with solid SiO2 favoured"}, "°C": [100, 150, 200, 250, 300, 350, 400], "W in a cycle": [0, 0.043, 0, 0, 0.006, 0, 0], "Si in a cycle": [0, -0.016, 0.018, 0, 0.012, 0, 0], "W from the precursor alone": [0, 0, 0.01, 0.027, 0, 0, 0], "still_changing_in_the_last_cycle": "100, 150 to 200 and 350 to 375 °C", "earlier_cycles_that_did_grow_where_the_last_doesn't,_if_ten_or_more": {"175 °C": 27, "200 °C": 27, "225 °C": 19, "250 °C": 11}, "where_the_layer_swings_from_cycle_to_cycle_so_that_the_last_ones'_mean_is_given": "650 °C", "at_400_°C_where_the_cycles_give_no_growth": {"left_on_each_nm2": {"O*": 16, "SiO*": 5.5, "Si*": 0.69, "N*": 0.058}}}, "optB88-vdW": {"outcomes": {"50 to 550 °C": "no growth of WSi2, with solid SiO2 favoured", "575 to 625 °C": "self-limited growth, with solid SiO2 favoured", "650 °C": "self-limited growth; a dose converts or removes nearly all of the main solid within reach, so the amounts may depend on that assumed depth"}, "°C": [100, 150, 200, 250, 300, 350, 400], "W in a cycle": [0, 0.048, 0, 0.0092, 0, 0, 0], "Si in a cycle": [0, 0.0089, 0.042, 0.018, 0, 0, 0], "W from the precursor alone": [0, 0, 0, 0.0093, 0, 0, 0], "still_changing_in_the_last_cycle": "150 to 175 and 275 °C", "earlier_cycles_that_did_grow_where_the_last_doesn't,_if_ten_or_more": {"125 °C": 11, "150 °C": 10, "175 °C": 31, "200 °C": 15, "325 °C": 10}, "where_the_layer_swings_from_cycle_to_cycle_so_that_the_last_ones'_mean_is_given": "575 °C", "at_400_°C_where_the_cycles_give_no_growth": {"left_on_each_nm2": {"O*": 15, "Si*": 9.6, "SiO*": 1.9, "H*": 0.098}, "most_limiting_step": "The face is still slowly filling with O, of which the doses remove less than they bring."}}, "RPBE": {"outcomes": {"50 to 650 °C": "no growth of WSi2"}, "°C": [100, 150, 200, 250, 300, 350, 400], "W in a cycle": [0, 0, 0, 0, 0, 0, 0.0055], "Si in a cycle": [0, 0, 0, 0, 0, 0, 0.011], "W from the precursor alone": [0, 0, 0, 0, 0, 0, 0], "at_400_°C_where_the_cycles_give_no_growth": {"left_on_each_nm2": {"Si*": 4.8, "F*": 0.24, "H*": 0.13}, "most_limiting_step": "WOF4* → WOF3* + F*, in the dose and purge of WOF4. Its barrier on the bare face is 0.45 eV. Made ten times faster both ways, it raises the growth a few cycles later from 0.0055 to 0.045, the most of 20 tried that pile up no residue. Over the last 20 of 200 more cycles the mean growth is 0.042 with that haste, and 0.0055 without."}}, "rev-vdW-DF2, if every adsorbate crowds every other": {"50 to 400 °C": "no growth of WSi2, with solid SiO2 favoured", "425 to 625 °C": "no growth of WSi2", "650 °C": "etching"}, "rev-vdW-DF2, if a metal atom can join or leave the film with one halogen, as at a kink": {"50 to 550 °C": "no growth of WSi2, with solid SiO2 favoured", "575 °C": "self-limited growth, with solid SiO2 favoured", "600 to 650 °C": "self-limited growth; a dose converts or removes nearly all of the main solid within reach, so the amounts may depend on that assumed depth"}}, "one_simulated_cycle": {"about": "The mean of the last 26 of the 100 cycles, which swing, of rev-vdW-DF2's simulation at 575 °C, on each nm². Only the largest amounts are given.", "doses": [{"dose": "WOF4", "gases_given_off_less_taken_up": {"SiF2(g)": 1.2, "WOF4(g)": -1.0, "WOF3(g)": 0.53, "SiO(g)": 0.15}, "left_after_its_purge": {"O*": 14, "SiO*": 4.7, "Si*": 1.4}, "change_in_solids": {"WSi2(s)": 0.47}}, {"dose": "SiH3N(CH3)2", "gases_given_off_less_taken_up": {"H2(g)": 5.3, "SiH3N(CH3)2(g)": -2.6, "CH3NCH2(g)": 2.6, "SiO(g)": 0.32, "HN(CH3)2(g)": 0.014}, "left_after_its_purge": {"O*": 14, "Si*": 4.5, "SiO*": 4.0}, "change_in_solids": {}}]}, "simulated_window_up_to_400_°C": {"rev-vdW-DF2": "none", "r²SCAN+rVV10": "none", "optB88-vdW": "none", "RPBE": "none", "agreement": "No functional has one.", "rev-vdW-DF2, if every adsorbate crowds every other": "none", "rev-vdW-DF2, if a metal atom can join or leave the film with one halogen, as at a kink": "none"}}